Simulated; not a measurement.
{"material": "amorphous Zn₀.₈La₀.₂O₁.₁ on GaN", "family": "amorphous insulators on GaN and silicon carbide", "design": {"channel": "GaN", "host": "Zn", "guest": "La", "share": 0.2, "nitrogen": 0}, "what": "band alignment of amorphous Zn₀.₈La₀.₂O₁.₁ on GaN(0001)", "method": "The line-up is the mean of 10 stacks in r²SCAN, and the insulator's edges are the median of 6 vibrating cells in dielectric-dependent PBE0. All were quenched with the learned potential PET-MAD. The channel's edges are HSE06's, with spin–orbit coupling. The code is our DFT code, but for the channel's lattice and spin–orbit shift and the permittivity, which are VASP's. The interfaces are abrupt, with no interlayer. A stack has a gap if r²SCAN gives it over 0.3 eV at its one k-point. The others are averaged in, and the barriers are unsound if they are the majority. The optical permittivity is from r²SCAN in VASP.", "check_against_measurements": {"summary": "Barriers for holes were compared with 18 photoemission values from three groups, mostly of simple oxides on GaN. A change of insulator within one group's values was 0.63 eV off, against 1.03 eV for predicting no change, but among the metal oxides alone it was hardly better than predicting no change. Barriers for electrons failed the same check (1.6 eV off, no better than no change), and oxynitrides, the interface's own dipole and the other properties are unchecked.", "properties": {"barrier for holes": {"bar": "missed, with an error in a change of 0.63 eV, where 0.5 was allowed and predicting no change gives 1.03", "least_change_taken_as_resolved": "0.65 eV"}}, "failed": {"barrier for electrons": "an error in a change of 1.63 eV, against a bar of 0.50 and 1.60 for predicting no change"}}, "known_limit": "Against 12 measured cases on GaN and SiC, ten of this method's conduction edges were within about 0.8 eV, as often high as low. MgO's was about 3 eV too low, and that of an oxide of Al and Ti 1.5 eV too high. So a change in the barrier for electrons between insulators was no better than predicting none.", "caveats": ["By our own rule, a cell is partly crystallised if its cations' strongest Bragg peak is over half a perfect crystal's. Glassy ones have 0.15 to 0.4 of it, and some lie between.", "The hybrid's gaps of these glasses can miss those of real films by about 2 eV either way. Silica's is 9.9 eV against a measured 8.9 (Afanas'ev and Stesmans, 2000), and MgO's barriers on GaN are 2.3 eV for holes and 0.1 for electrons, against a measured 1.2 and 2.8 (Supardan and colleagues, 2019)."], "against_photoemission": "This very pair wasn't compared. In the check's ZnO on GaN, the barrier for holes is 0.71 eV below one group's measured value. This design may miss by another amount.", "percent_of_stacks_with_a_gap": 100.0, "channel_gap_ev": 3.154, "values": {"electron_barrier_ev": 0.23, "hole_barrier_ev": 0.254, "insulator_gap_ev": 3.637, "density_g_cm3": 5.59, "optical_permittivity": 4.07}, "standard_errors_of_sampling": {"electron_barrier_ev": 0.122, "hole_barrier_ev": 0.119, "insulator_gap_ev": 0.066, "density_g_cm3": 0.044, "optical_permittivity": 0.037}, "partly_crystallised_but_counted_with_the_rest": {"stacks": "0 of 10", "cells_of_the_glass": "0 of 6"}, "definitions": "The barrier for holes is the channel's valence edge less the insulator's, and that for electrons is the insulator's conduction edge less the channel's. By our own rule, the glass's valence edge passes over one filled level for every 20 anions, which in oxides usually puts it 0.2 to 0.7 eV under the highest, and with nitrogen can put it further. Its conduction edge passes over up to as many empty levels that are spread over fewer than ten atoms.", "run_times": ["r²SCAN and HSE06 on the channel's crystal in our DFT code (4 atoms): 11 s on 16 vCPUs (Intel Xeon).", "melt, quench and vibrations of the glass with PET-MAD, 6 runs (126 atoms): 1,980 to 3,028 s each on 4 vCPUs (AMD EPYC).", "r²SCAN relaxation of the glass in our DFT code, 6 runs (126 atoms): 146 to 790 s each on 16 vCPUs (AMD EPYC).", "levels of the glass in our DFT code, once with HSE06 and twice with dielectric-dependent PBE0, 6 runs (126 atoms): 514 to 876 s each on 16 vCPUs (AMD EPYC).", "melt and quench of the insulator on the channel with PET-MAD, 10 runs (303 atoms): 1,223 to 1,751 s each on 16 vCPUs (AMD EPYC).", "r²SCAN relaxation of the stack in our DFT code, 10 runs (393 atoms): 594 to 1,675 s each on 16 vCPUs (Intel Xeon)."]}